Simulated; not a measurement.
{"formula": "Co4Nb2O9", "space_group": "P-3c1", "property": "relaxed structure and ground state", "method": {"name": "r²SCAN+U (U = 2.3 eV on Co)", "program": "dft", "in_general": "The crystal is relaxed with density functional theory in a plane-wave PAW code, using r²SCAN+U, with spin. That is r²SCAN, a meta-GGA functional, with Dudarev's U of 1.4 eV on Ti, 1 eV on V, 1 eV on Cr, 1.7 eV on Mn, 2.5 eV on Fe, 2.3 eV on Co, 2.4 eV on Ni, 2.7 eV on Mo and 3 eV on W. DFT starts from a learned potential's guess (PET-MAD or PET-OMat) where that lies near the starting structure, and from the starting structure too where the guess goes far. A few collinear magnetic orders are tried wherever a moment survives, and the relaxation keeps the starting symmetry unless such an order, or an order of the orbitals, lowers it. All this is at 0 K, for perfectly ordered crystals, without zero-point energy, spin–orbit coupling or long-range dispersion forces. Each U acts on the metal's d orbitals, made orthogonal to its neighbours' orbitals. Shinagawa et al. fitted the values to oxides' enthalpies and cathodes' voltages (2026, arXiv:2611.35542), and we refitted V's and Fe's to measured enthalpies, since theirs act on other orbitals and are too strong on these. With a U the d electrons can settle in several states. So where a magnetic ion's electrons have a choice of orbitals, or a magnet has little or no gap, the DFT code searches for the lowest state within the cell. Where its orbitals have less symmetry than the crystal, the atoms are free to follow. Bonding puts some charge into orbitals that are formally empty, most often under 0.4 of an electron for each orbital and spin, but up to about 0.75 in those that point at the anions around trivalent or tetravalent Mn or Ni. So a d shell's printed occupations add up to more than its ion's count, by about 0.3 for a divalent ion in an oxide, 1 for a trivalent one, 2 for a tetravalent one, and 2 to 4.5 where it is formally empty.", "caveats": ["The reference energies of O₂, F₂, Cl₂ and each metal with a U, and most values of U, were fitted to measured formation enthalpies, which may have included this crystal's."]}, "caution": "Some of these results are doubtful; see the notes after them.", "structure": {"cell": {"a": 5.183, "c": 14.096}, "sites": [["Co", "4d", "1/3", "2/3", 0.0158], ["Co", "4d", "1/3", "2/3", 0.3056], ["Nb", "4c", 0, 0, 0.1415], ["O", "6f", 0.2874, 0, 0.25], ["O", "12g", 0.023, 0.3421, 0.9158]], "relaxed_in": "r²SCAN+U (U = 2.3 eV on Co)", "starting_structure": "a measured one from the Crystallography Open Database", "before_relaxation": {"space_group": "P-3c1", "cell": {"a": 5.174, "c": 14.146}, "sites": [["Co", "4d", "1/3", "2/3", 0.0138], ["Co", "4d", "1/3", "2/3", 0.307], ["Nb", "4c", 0, 0, 0.1422], ["O", "6f", 0.2876, 0, 0.25], ["O", "12g", 0.0235, 0.3414, 0.9153]]}}, "values": {"volume_Å3_per_atom": 10.93, "density_g_per_cm3": 5.73, "formation_energy_eV_per_atom": -2.091, "band_gap_eV": 2.58, "least_direct_gap_eV": 2.58, "magnetic_order": "antiferromagnetic", "net_spin_moment_μB_per_formula_unit": 0.0, "largest_atomic_spin_moment_μB": 2.59}, "measured": ["Measured at 297 K: a = 5.174 Å and c = 14.146 Å (Acta Crystallographica E, 2006; COD 2208889). The relaxed volume is the same. In the measured cell, the relaxed fractional coordinates put every atom within 0.03 Å of its measured place."], "notes_on_the_results": {"notes": ["Relaxed Co₄Nb₂O₉: space group P-3c1, 30 atoms in the primitive cell, 10.93 Å³ per atom, 5.73 g/cm³", "Neighbours: Co1 has 6 O (3 at 2.06 and 3 at 2.17 Å) [CoO₆ octahedron, angles 82 to 100°]. Co2 has 6 O (3 at 2.02 and 3 at 2.26 Å) [CoO₆ octahedron, uneven bonds, angles 78 to 106°]. Nb has 6 O (3 at 1.90 and 3 at 2.13 Å) [NbO₆ octahedron, uneven bonds, angles 74 to 103°]. O1 has 2 Co at 2.02 Å and 2 Nb at 2.13 Å. O2 has 1 Nb at 1.90 Å and 3 Co (1 at 2.06, 1 at 2.17 and 1 at 2.26 Å). The shortest Co–Co distance is 2.96 Å, Nb–Nb 3.06 Å and Co–Nb 3.08 Å.", "Formation energy: −2.091 eV per atom, from Co's fitted energy, bcc Nb (space group Im-3m) and O₂'s fitted energy.", "Magnetism: antiferromagnetic, with no net moment. Spins are parallel out to 2.96 Å, and opposed in all of the Co1–Co1 pairs at 3.03 Å and in all of the Co2–Co2 pairs at 3.38 Å. The spins form alternating (100) layers, 1.5 to 3.0 Å apart. The moments within atomic spheres, whose radii are about 0.4 of each atom's shortest bond and so grow with it, are Co1 ±2.59, Co2 ±2.56 μB.", "This is the lowest state found from 53 collinear starts. On the structure relaxed from parallel spins, rougher runs with fewer k-points give the states these energies in meV per Co, by the share of pairs that are opposed: this order (none of Co1–Co2 at 2.96 Å, all of Co1–Co1 at 3.03 Å, all of Co2–Co2 at 3.38 Å and none of Co1–Co1 at 7.05 Å), −4.3; 1/4 of Co1–Co2 at 2.96 Å, half of Co1–Co1 at 3.03 Å, all of Co2–Co2 at 3.38 Å and half of Co1–Co1 at 7.05 Å, −3.6; none of Co1–Co2 at 2.96 Å, none of Co1–Co1 at 3.03 Å, all of Co2–Co2 at 3.38 Å and all of Co1–Co1 at 7.05 Å, −3.2; all of Co1–Co2 at 2.96 Å, none of Co1–Co1 at 3.03 Å, all of Co2–Co2 at 3.38 Å and all of Co1–Co1 at 7.05 Å, −2.3; parallel, 0. With the full k-points, and relaxed only where that promised a gain, this state lies 4.3 meV per Co below parallel spins. Relaxing this order promised next to no gain, so its structure is the one to which the parallel start relaxed. The list leaves out further states, from −2.9 up.", "Occupations of the d shells' natural orbitals, out of 1 for each spin, with U = 2.3 eV on Co: Co1, majority 1.00 × 3, 0.99 × 2 and minority 0.99 × 2, 0.11 × 2, 0.04; Co2, majority 1.00 × 3, 0.99 × 2 and minority 0.99 × 2, 0.12 × 2, 0.04.", "These electrons may settle in several states, and this is the lowest that a search found in this cell.", "Band gap (r²SCAN+U): 2.58 eV, direct, at M."]}, "run_times": {"this_calculation": ["The learned potential PET-OMat, first guess at the structure, which DFT may not use (30 atoms): 7 s on 4 vCPUs (Intel Xeon).", "r²SCAN+U single point, 22 runs: from 8 s (30 atoms, 36 k-points, light settings) to 2.8 min (60 atoms, 18 k-points, spin-polarised, light settings) on 4 vCPUs, summing to 14 min.", "r²SCAN+U single point, 39 runs (spin-polarised): from 7 s (30 atoms, 36 k-points, light settings) to 42 s (60 atoms, 18 k-points, light settings) on 16 vCPUs, summing to 11 min.", "r²SCAN+U search for the lowest filling of the orbitals, 2 runs (30 atoms, 9 k-points, spin-polarised, light settings): 32 s to 3.2 min each on 4 vCPUs (Intel Xeon).", "r²SCAN+U relaxation (30 atoms, 36 k-points, spin-polarised, 6 steps): 12 s on 16 vCPUs (AMD EPYC).", "r²SCAN+U single point with band energies (30 atoms, 144 k-points, bands at 48 k-points, spin-polarised): 57 s on 16 vCPUs (Intel Xeon).", "r²SCAN+U single point with band energies (30 atoms, 144 k-points, bands at 11 k-points, spin-polarised): 3.2 min on 4 vCPUs (Intel Xeon Platinum 8259CL).", "Together these used 4.6 vCPU-hours."]}}